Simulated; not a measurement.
{"formula": "Na2LiPS4", "space_group": "I-42m", "property": "spin–orbit splittings at the band edges", "method": {"name": "r²SCAN with spin–orbit coupling", "program": "dft", "known_error": "In our tests on 11 semiconductors with no atom heavier than tellurium, r²SCAN's split-off energies were typically 5% under the measured ones (in Carrier and Wei, arXiv:cond-mat/0403409), while its gaps are usually too narrow, and its spin splittings have had only one test against measurement (Sakano et al., arXiv:1205.3005)."}, "notes": ["The bands, and so the gap, were made self-consistent with spin–orbit coupling, with no atom moved.", "Coordinates of k are in the reciprocal axes of the conventional cell.", "The remaining notes are on the crystal's structure and ground state.", "The gap in r²SCAN is typically 20 to 30% too narrow, by our tests."], "structure": {"cell": {"a": 7.082, "c": 6.32}, "sites": [["Na", "4c", 0, 0.5, 0], ["Li", "2a", 0, 0, 0], ["P", "2b", 0, 0, 0.5], ["S", "8i", 0.1646, 0.1646, 0.3053]], "relaxed_in": "r²SCAN", "starting_structure": "a calculated one, made by putting other elements into a structure from the Materials Project or the Crystallography Open Database and relaxing it with the learned potential PET-OMat"}, "values": {"r²SCAN_gap_without_the_coupling_eV": 2.71, "r²SCAN_gap_with_the_coupling_eV": 2.7, "valence_top_at": "zone-boundary point k = (1, 0, 0)", "conduction_bottom_at": "zone-boundary point k = (1, 0, 0)", "valence_spin_splitting_meV": 0, "valence_spin_splitting_coefficient_α_eV_Å": "under 0.05", "conduction_spin_splitting_meV": 0, "conduction_spin_splitting_coefficient_α_eV_Å": "under 0.05"}, "ground_state": {"method": "r²SCAN", "program": "dft", "energy_above_hull_meV_per_atom": 20, "magnetic_order": "none"}, "notes_on_the_results": {"notes": ["Without the coupling, the valence edge at the zone-boundary point k = (1, 0, 0) has three levels within 76 meV. With it, the second pair of levels there lies 27 meV lower than the first, and the third 99 meV lower. The closest fit to one threefold level has a split-off energy of 47 meV. That doesn't count as a value, since unrelated levels can fit so small an energy by chance.", "Without the coupling, the conduction edge isn't a threefold level that lies clear of the other bands, so it gets no split-off energy.", "Spins at the valence edge: the band's two branches lie within 1 meV of each other. Near the zone-boundary point k = (1, 0, 0) they have no splitting that is linear in k, or one with a coefficient under 0.05 eV Å. The fit gives about 0.014, which is too small to be resolved here.", "Spins at the conduction edge: the band's two branches lie within 1 meV of each other. Near the zone-boundary point k = (1, 0, 0) they have no splitting that is linear in k, or one with a coefficient under 0.05 eV Å.", "The remaining notes are on the crystal's structure and ground state.", "The crystal's relaxation began in space group P-42_1c with 16 atoms in the primitive cell, and ended within 0.03 Å of the higher symmetry of space group I-42m."]}, "run_times": {"this_property": ["r²SCAN+SOC single point with band energies (8 atoms, 4×4×4 k-mesh, with a search for the band edges over many further k-points): 18 s on 16 vCPUs (Intel Xeon)."]}}